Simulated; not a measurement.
{"formula": "C20H20N4O6S2", "space_group": "P-1", "property": "band gap", "method": {"name": "HSE06, without phonons or spin–orbit coupling, but for the values that name the coupling", "program": "dft", "known_error": ""}, "notes": ["Coordinates of k are in the reciprocal axes of the conventional cell."], "values": {"band_gap_eV": 3.84, "gap_type": "indirect", "valence_top_at": "Γ", "conduction_bottom_at": "zone-boundary point k = (0, 0.5, −0.5)", "least_direct_gap_eV": 3.88, "least_direct_gap_at": "Γ", "band_gap_with_spin_orbit_eV": 3.84}, "structure": {"cell": {"a": 6.905, "b": 8.064, "c": 9.382, "alpha": 111.83, "beta": 93, "gamma": 97.71}, "sites": [["C", "2i", 0.036, 0.2293, 0.0672], ["C", "2i", 0.0634, 0.496, 0.9412], ["C", "2i", 0.0748, 0.6352, 0.882], ["C", "2i", 0.1607, 0.223, 0.9524], ["C", "2i", 0.1727, 0.3525, 0.89], ["C", "2i", 0.235, 0.0429, 0.4611], ["C", "2i", 0.2885, 0.0893, 0.3413], ["C", "2i", 0.3176, 0.7477, 0.3429], ["C", "2i", 0.3595, 0.9595, 0.2171], ["C", "2i", 0.3745, 0.7917, 0.2171], ["H", "2i", 0.0247, 0.1269, 0.1162], ["H", "2i", 0.1809, 0.1344, 0.5619], ["H", "2i", 0.2196, 0.848, 0.5564], ["H", "2i", 0.2455, 0.1139, 0.9121], ["H", "2i", 0.2675, 0.347, 0.8008], ["H", "2i", 0.2772, 0.2228, 0.3445], ["H", "2i", 0.2779, 0.5594, 0.4423], ["H", "2i", 0.3981, 0.498, 0.2753], ["H", "2i", 0.4036, 0.9933, 0.1207], ["H", "2i", 0.4255, 0.6903, 0.1206], ["O", "2i", 0.1986, 0.4808, 0.6102], ["O", "2i", 0.2199, 0.8094, 0.7204], ["O", "2i", 0.4392, 0.6654, 0.8315], ["N", "2i", 0.2493, 0.8765, 0.4599], ["N", "2i", 0.3279, 0.589, 0.3529], ["S", "2i", 0.2457, 0.6466, 0.7494]], "relaxed_in": "r²SCAN+rVV10", "starting_structure": "a measured one from the Crystallography Open Database"}, "ground_state": {"method": "r²SCAN+rVV10", "program": "dft", "energy_above_hull_meV_per_atom": 185, "band_gap_eV": 3.1, "magnetic_order": "none"}, "notes_on_the_results": {"notes": ["Spin–orbit coupling doesn't change the gap in r²SCAN on this structure, and so is taken not to change HSE06's.", "The remaining notes are on the crystal's structure and ground state.", "Its volume ends 8% smaller than in the measured structure from which it began. The calculation leaves out thermal and zero-point expansion."]}, "run_times": {"this_property": ["HSE06 single point with band energies (52 atoms, 12 k-points, bands at 6 k-points): 39 s on 16 vCPUs (Intel Xeon).", "r²SCAN single point, 2 runs (52 atoms): 7 s (24 k-points) and 27 s (96 k-points) on 16 vCPUs (Intel Xeon).", "r²SCAN single point with band energies, 3 runs (52 atoms, 24 k-points): from 14 s (bands at 15 k-points) to 23 s (bands at 106 k-points) on 16 vCPUs (Intel Xeon), summing to 54 s.", "r²SCAN+SOC single point with band energies (52 atoms, 24 k-points, with a search for the band edges over many further k-points): 28 s on 16 vCPUs (Intel Xeon).", "Together these used 41 vCPU-minutes.", "Of these, the runs added for a study of the band edges with spin–orbit coupling (methods run: r²SCAN, r²SCAN+SOC) used 31 vCPU-minutes.", "A calculation may also rest on runs that weren't added for it."]}}